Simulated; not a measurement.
{"material": "Cr(110) on ZrC(001) (rock salt structure)", "family": "metal films on conducting carbides and nitrides", "design": {"metal": "Cr(110)", "substrate": "ZrC(001)"}, "interface": "Cr(110) on ZrC(001) (rock salt structure)", "metal_structure": "bcc", "model": "A clean film on a clean face, at 0 K. It is strained to a common cell with at least six of its atoms to a layer, and never to a smaller one or a multiple of that, even where the two lattices match, so it usually meets the face at many different sites. The work of adhesion is the work to part them, or twice the metal's surface energy if that is less. The contact angle follows from it by the Young–Dupré equation.", "method": "r²SCAN+rVV10 with PAW at 450 eV, in our DFT code. The learned potential PET-MAD searched for the face's reconstruction and the film's placing, and DFT relaxed the lowest that it found, with the ceramic's lower half held and the film's outer layers rigid. There is no dipole correction. Each material's crystal and surface energy, and an insulator's band edges, were calculated once beforehand, and aren't among this design's timed runs.", "check_against_measurements": {"summary": "The work of adhesion was compared with published wetting, mostly read at second hand (Samsonov 1980, Xiao 1996, Nicholas 1998, Frage 2002, and others). Nearly all is of liquid drops, whose works were divided by 0.78, the median ratio of the liquids' measured tensions to the calculated surface energies. Only six pairs on these crystals were scored, too few for a verdict. Changes between Ag, Cu, Co and Ni on TiN were 0.89 J/m² off, against 1.68 for predicting none. The one change of substrate was 2.7 J/m² off, against a single doubtful angle for Co on ZrN, so the least change is supported only for a change of metal. On TiN and TiC, Ag, Cu, Co and Sn came out 0.5 to 1.2 J/m² too high. Pairs that reacted in the laboratory or were disputed were left out, though some are allowed here, such as Co on TiC. The angle was not scored, and the height is unchecked. Those six are all on the rock salt structure. Two that were found later, Cu on Mo₂C and Ag on Ti₂SnC, were missed by 0.1 and 0.2 J/m². The second was calculated to wet fully, so its value is just twice silver's surface energy. The other structures are unchecked, as are films of Sb, Bi and compounds.", "properties": {"work of adhesion": {"bar": "missed, with an error in a change of 1.30 J/m² where at most 0.45 was allowed, on 4 independent changes where 8 were needed", "least_change_taken_as_resolved": "1.5 J/m²"}}}, "warnings": ["This method makes chromium far too magnetic, with 2.4 to 2.8 μB inside test films and a lattice constant of 2.945 Å in our DFT code, and 2.7 μB and 2.950 Å for the crystal in VASP, against a measured 0.62 μB and 2.884 Å (as quoted by Harris-Lee et al. 2021, arXiv:2103.02532). Held nonmagnetic, in cells of other strains, its surface energy was a quarter higher, and its work to part about 0.1 J/m² higher on three oxides and 1.0 higher on one nitride. So its values needn't be real chromium's.", "The pair was screened for reactions by a potential with no spin, which can miss this metal's."], "work_of_adhesion_J_per_m2": 2.96, "work_to_part_J_per_m2": 2.96, "work_to_part_before_sides_relax_J_per_m2": 4.02, "work_to_part_by_PET_MAD_J_per_m2": 3.75, "given_back_as_sides_relax_J_per_m2": {"film": 0.11, "ceramic": 0.94}, "contact_angle_degrees": 93, "metal_surface_energy_J_per_m2": 3.13, "ceramic_surface_energy_mean_of_both_faces_J_per_m2": 2.0, "first_layer_above_highest_ceramic_atom_angstrom": 1.65, "first_layer_to_nearest_ceramic_atom": {"Cr–Zr": {"least_angstrom": 2.72, "mean_angstrom": 2.76, "film_atoms": 16, "film_atoms_near_the_least": 16, "near_means_within_angstrom": 0.35}, "Cr–C": {"least_angstrom": 2.2, "mean_angstrom": 2.32, "film_atoms": 16, "film_atoms_near_the_least": 16, "near_means_within_angstrom": 0.35}}, "in_the_top_angstrom_of_a_cell_of_the_bare_face": "1 C and 1 Zr", "area_angstrom2": 99.5, "film_principal_strains": [0.0372, -0.0221], "angle_as_laid_between_film_shortest_in_plane_bond_and_face_shortest_repeat_degrees": 24.4, "k_mesh": [4, 2, 1], "structure_relaxed_by_PET_MAD": {"cell_angstrom": [[3.326, 6.651, 0.0], [-13.302, 3.326, 0.0], [0.0, 0.0, 26.153]], "elements": ["Zr", "Zr", "Zr", "Zr", "Zr", "Zr", "Zr", "Zr", "Zr", "C", "C", "C", "C", "C", "C", "C", "C", "C", "Zr", "Zr", "Zr", "Zr", "Zr", "Zr", "Zr", "Zr", "Zr", "C", "C", "C", "C", "C", "C", "C", "C", "C", "Zr", "Zr", "Zr", "Zr", "Zr", "Zr", "Zr", "Zr", "Zr", "C", "C", "C", "C", "C", "C", "C", "C", "C", "Zr", "Zr", "Zr", "Zr", "Zr", "Zr", "Zr", "Zr", "Zr", "C", "C", "C", "C", "C", "C", "C", "C", "C", "Cr", "Cr", "Cr", "Cr", "Cr", "Cr", "Cr", "Cr", "Cr", "Cr", "Cr", "Cr", "Cr", "Cr", "Cr", "Cr", "Cr", "Cr", "Cr", "Cr", "Cr", "Cr", "Cr", "Cr", "Cr", "Cr", "Cr", "Cr", "Cr", "Cr", "Cr", "Cr", "Cr", "Cr", "Cr", "Cr", "Cr", "Cr", "Cr", "Cr", "Cr", "Cr", "Cr", "Cr", "Cr", "Cr", "Cr", "Cr", "Cr", "Cr", "Cr", "Cr", "Cr", "Cr", "Cr", "Cr", "Cr", "Cr", "Cr", "Cr", "Cr", "Cr", "Cr", "Cr"], "positions_angstrom": [[-8.314, 4.988, 5.564], [-8.314, 8.314, 5.564], [-4.988, 4.988, 5.564], [-4.988, 8.314, 5.564], [-1.663, 4.988, 5.564], [-4.988, 1.663, 5.564], [-11.639, 4.988, 5.564], [1.663, 4.988, 5.564], [-1.663, 1.663, 5.564], [-9.976, 3.324, 5.5], [-9.976, 6.65, 5.5], [-6.651, 3.324, 5.5], [-6.651, 6.65, 5.5], [-3.325, 3.324, 5.5], [-3.325, 6.65, 5.5], [-9.976, 9.976, 5.5], [0.0, 3.324, 5.5], [0.0, 6.65, 5.5], [-9.977, 3.326, 7.834], [-9.977, 6.651, 7.834], [-6.651, 3.326, 7.834], [-6.651, 6.651, 7.834], [-3.326, 3.326, 7.834], [-3.326, 6.651, 7.834], [0.0, 0.0, 7.834], [0.0, 3.326, 7.834], [0.0, 6.651, 7.834], [-8.314, 4.988, 7.834], [-8.314, 8.314, 7.834], [-4.988, 4.988, 7.834], [-4.988, 8.314, 7.834], [-1.663, 4.988, 7.834], [-4.988, 1.663, 7.834], [-11.639, 4.988, 7.834], [1.663, 4.988, 7.834], [-1.663, 1.663, 7.834], [-8.31, 4.989, 10.078], [-8.316, 8.308, 10.084], [-4.985, 4.991, 10.145], [-4.989, 8.324, 10.131], [-1.663, 4.99, 10.077], [-4.983, 1.654, 10.132], [-11.641, 4.978, 10.141], [1.669, 5.002, 10.142], [-1.658, 1.67, 10.082], [-9.974, 3.321, 10.206], [-9.961, 6.645, 10.185], [-6.657, 3.328, 10.205], [-6.661, 6.654, 10.197], [-3.312, 3.322, 10.194], [-3.316, 6.648, 10.205], [0.002, -0.001, 10.212], [-0.013, 3.331, 10.186], [0.002, 6.654, 10.206], [-10.005, 3.311, 12.461], [-10.024, 6.612, 12.416], [-6.618, 3.317, 12.447], [-6.595, 6.682, 12.44], [-3.368, 3.294, 12.438], [-3.339, 6.66, 12.448], [-9.968, 9.976, 12.474], [0.06, 3.365, 12.418], [0.04, 6.668, 12.461], [-8.321, 5.016, 13.284], [-8.262, 8.238, 13.225], [-4.981, 4.987, 12.806], [-5.031, 8.344, 12.944], [-1.642, 4.954, 13.284], [-4.933, 1.632, 12.931], [-11.628, 4.993, 12.787], [1.662, 4.98, 12.79], [-1.699, 1.735, 13.235], [-1.932, 6.283, 14.787], [-2.32, 9.042, 14.763], [-6.562, 8.377, 14.679], [-2.859, 11.941, 14.663], [-6.918, 11.452, 14.668], [-11.158, 10.597, 14.839], [-7.394, 14.463, 14.695], [1.756, 10.048, 14.701], [0.274, 5.168, 14.67], [-0.084, 8.241, 14.679], [-4.324, 7.57, 14.765], [-0.461, 11.33, 14.661], [-4.712, 10.328, 14.782], [-8.787, 9.342, 14.84], [-5.073, 13.22, 14.699], [-9.231, 12.13, 14.695], [0.102, 6.739, 16.644], [-0.298, 9.687, 16.623], [-4.483, 8.814, 16.653], [-0.749, 12.574, 16.617], [-4.881, 11.724, 16.677], [-9.009, 10.922, 16.652], [-8.623, 8.004, 16.676], [-9.456, 13.795, 16.615], [1.56, 11.541, 16.676], [-2.162, 7.8, 16.654], [-6.349, 6.927, 16.623], [-2.572, 10.69, 16.618], [-6.748, 9.876, 16.643], [-10.937, 9.018, 16.651], [-7.167, 12.795, 16.614], [1.977, 8.61, 16.677], [-1.974, 6.332, 18.57], [-2.39, 9.242, 18.57], [-6.547, 8.41, 18.57], [-2.806, 12.151, 18.57], [-6.962, 11.32, 18.57], [-11.119, 10.488, 18.57], [-7.378, 14.23, 18.57], [1.767, 10.073, 18.57], [0.312, 5.292, 18.57], [-0.104, 8.202, 18.57], [-4.26, 7.371, 18.57], [-0.519, 11.112, 18.57], [-4.676, 10.281, 18.57], [-8.833, 9.449, 18.57], [-5.092, 13.19, 18.57], [-9.249, 12.359, 18.57], [0.104, 6.747, 20.653], [-0.312, 9.657, 20.653], [-4.468, 8.826, 20.653], [-0.727, 12.567, 20.653], [-4.884, 11.736, 20.653], [-9.041, 10.904, 20.653], [-8.625, 7.994, 20.653], [-9.457, 13.814, 20.653], [1.559, 11.528, 20.653], [-2.182, 7.786, 20.653], [-6.339, 6.955, 20.653], [-2.598, 10.696, 20.653], [-6.755, 9.865, 20.653], [-10.912, 9.034, 20.653], [-7.17, 12.775, 20.653], [1.975, 8.618, 20.653]]}, "structure_relaxed_by_DFT": {"cell_angstrom": [[3.326, 6.651, 0.0], [-13.302, 3.326, 0.0], [0.0, 0.0, 26.153]], "elements": ["Zr", "Zr", "Zr", "Zr", "Zr", "Zr", "Zr", "Zr", "Zr", "C", "C", "C", "C", "C", "C", "C", "C", "C", "Zr", "Zr", "Zr", "Zr", "Zr", "Zr", "Zr", "Zr", "Zr", "C", "C", "C", "C", "C", "C", "C", "C", "C", "Zr", "Zr", "Zr", "Zr", "Zr", "Zr", "Zr", "Zr", "Zr", "C", "C", "C", "C", "C", "C", "C", "C", "C", "Zr", "Zr", "Zr", "Zr", "Zr", "Zr", "Zr", "Zr", "Zr", "C", "C", "C", "C", "C", "C", "C", "C", "C", "Cr", "Cr", "Cr", "Cr", "Cr", "Cr", "Cr", "Cr", "Cr", "Cr", "Cr", "Cr", "Cr", "Cr", "Cr", "Cr", "Cr", "Cr", "Cr", "Cr", "Cr", "Cr", "Cr", "Cr", "Cr", "Cr", "Cr", "Cr", "Cr", "Cr", "Cr", "Cr", "Cr", "Cr", "Cr", "Cr", "Cr", "Cr", "Cr", "Cr", "Cr", "Cr", "Cr", "Cr", "Cr", "Cr", "Cr", "Cr", "Cr", "Cr", "Cr", "Cr", "Cr", "Cr", "Cr", "Cr", "Cr", "Cr", "Cr", "Cr", "Cr", "Cr", "Cr", "Cr"], "positions_angstrom": [[-8.314, 4.988, 5.564], [-8.314, 8.314, 5.564], [-4.988, 4.988, 5.564], [-4.988, 8.314, 5.564], [-1.663, 4.988, 5.564], [-4.988, 1.663, 5.564], [-11.639, 4.988, 5.564], [1.663, 4.988, 5.564], [-1.663, 1.663, 5.564], [-9.976, 3.324, 5.5], [-9.976, 6.65, 5.5], [-6.651, 3.324, 5.5], [-6.651, 6.65, 5.5], [-3.325, 3.324, 5.5], [-3.325, 6.65, 5.5], [-9.976, 9.976, 5.5], [0.0, 3.324, 5.5], [0.0, 6.65, 5.5], [-9.977, 3.326, 7.834], [-9.977, 6.651, 7.834], [-6.651, 3.326, 7.834], [-6.651, 6.651, 7.834], [-3.326, 3.326, 7.834], [-3.326, 6.651, 7.834], [0.0, 0.0, 7.834], [0.0, 3.326, 7.834], [0.0, 6.651, 7.834], [-8.314, 4.988, 7.834], [-8.314, 8.314, 7.834], [-4.988, 4.988, 7.834], [-4.988, 8.314, 7.834], [-1.663, 4.988, 7.834], [-4.988, 1.663, 7.834], [-11.639, 4.988, 7.834], [1.663, 4.988, 7.834], [-1.663, 1.663, 7.834], [-8.313, 4.991, 10.093], [-8.319, 8.314, 10.125], [-4.988, 4.989, 10.14], [-4.984, 8.321, 10.145], [-1.666, 4.987, 10.094], [-4.993, 1.657, 10.145], [-11.641, 4.977, 10.148], [1.664, 5.002, 10.148], [-1.658, 1.663, 10.124], [-9.971, 3.328, 10.184], [-9.967, 6.648, 10.188], [-6.659, 3.337, 10.193], [-6.663, 6.65, 10.183], [-3.314, 3.326, 10.184], [-3.319, 6.641, 10.193], [-0.0, 0.001, 10.202], [-0.01, 3.33, 10.188], [-0.006, 6.65, 10.185], [-9.986, 3.308, 12.42], [-10.006, 6.628, 12.411], [-6.653, 3.321, 12.428], [-6.606, 6.686, 12.406], [-3.371, 3.29, 12.406], [-3.323, 6.656, 12.428], [-9.976, 9.976, 12.458], [0.031, 3.349, 12.411], [0.009, 6.668, 12.42], [-8.379, 4.989, 13.125], [-8.23, 8.305, 12.95], [-4.988, 4.988, 12.776], [-5.005, 8.28, 12.7], [-1.594, 4.987, 13.122], [-4.972, 1.696, 12.7], [-11.635, 5.01, 12.725], [1.659, 4.966, 12.723], [-1.748, 1.673, 12.956], [-1.935, 6.296, 14.851], [-2.314, 9.133, 14.805], [-6.57, 8.391, 14.727], [-2.815, 12.008, 14.738], [-6.907, 11.422, 14.72], [-11.193, 10.553, 14.838], [-7.46, 14.368, 14.784], [1.739, 10.059, 14.756], [0.252, 5.202, 14.72], [-0.085, 8.233, 14.727], [-4.343, 7.489, 14.805], [-0.519, 11.266, 14.74], [-4.72, 10.326, 14.852], [-8.763, 9.396, 14.838], [-5.068, 13.215, 14.759], [-9.172, 12.232, 14.783], [0.095, 6.748, 16.849], [-0.301, 9.667, 16.839], [-4.477, 8.829, 16.865], [-0.742, 12.582, 16.848], [-4.883, 11.746, 16.861], [-9.029, 10.908, 16.858], [-8.628, 8.004, 16.86], [-9.47, 13.808, 16.84], [1.553, 11.528, 16.861], [-2.179, 7.794, 16.864], [-6.355, 6.956, 16.84], [-2.588, 10.692, 16.848], [-6.751, 9.875, 16.849], [-10.928, 9.041, 16.858], [-7.163, 12.792, 16.841], [1.973, 8.619, 16.86], [-1.977, 6.337, 18.928], [-2.393, 9.247, 18.928], [-6.55, 8.416, 18.928], [-2.808, 12.157, 18.928], [-6.965, 11.325, 18.928], [-11.122, 10.494, 18.928], [-7.381, 14.235, 18.928], [1.764, 10.078, 18.928], [0.309, 5.298, 18.928], [-0.106, 8.208, 18.928], [-4.263, 7.376, 18.928], [-0.522, 11.118, 18.928], [-4.679, 10.286, 18.928], [-8.836, 9.455, 18.928], [-5.095, 13.196, 18.928], [-9.252, 12.365, 18.928], [0.101, 6.753, 21.01], [-0.314, 9.663, 21.01], [-4.471, 8.831, 21.01], [-0.73, 12.572, 21.01], [-4.887, 11.741, 21.01], [-9.044, 10.91, 21.01], [-8.628, 8.0, 21.01], [-9.46, 13.82, 21.01], [1.556, 11.533, 21.01], [-2.185, 7.792, 21.01], [-6.342, 6.961, 21.01], [-2.601, 10.702, 21.01], [-6.758, 9.87, 21.01], [-10.914, 9.039, 21.01], [-7.173, 12.78, 21.01], [1.972, 8.623, 21.01]]}, "notes_on_the_results": {"warnings": ["The ceramic's top, from which the height is taken, is at its highest C, and 0.62 Å above the bare face's. Of the atoms in its outer 1 Å, 9 of 9 C have risen by 0.19 to 0.62 Å. The rest have kept their heights within 0.1 Å."]}, "run_times": ["search of a film's placings with PET-MAD (136 atoms): 104 s on 16 vCPUs (AMD EPYC).", "r²SCAN+rVV10 relaxation of a slab in our DFT code (136 atoms): 1,000 s on 60 vCPUs (AMD EPYC).", "r²SCAN+rVV10 relaxation of a slab in our DFT code, 5 runs (64 to 72 atoms): 58 to 386 s each on 16 vCPUs (Intel Xeon)."]}